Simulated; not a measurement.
{"formula": "BaHf2CuP4", "space_group": "Cmcm", "property": "relaxed structure and formation energy", "method": {"name": "r²SCAN", "program": "dft", "known_error": "On compounds other than oxides and halides in our tests, it missed measured formation enthalpies by 0.06 eV per atom and volumes by 1.6% on average. Its competing phases and elements may have used any of our builds. Put on one zero, their energies agreed within 0.13 meV per atom in nine of ten, but about one magnetic run in fifty ended in another state."}, "notes": ["A learned potential took the relaxation's first steps, and DFT finished it. No distortion of lower symmetry was looked for, except any that an order of spins or orbitals brings, so the crystal may be unstable against one.", "The values with spin–orbit coupling rest on a further run, with no atom moved. All the others leave it out.", "The hull is built from a list of measured and predicted phases of these elements, in the same method. Most of those were relaxed by a learned potential and then loosely by DFT, which in a few left the potential's cell as it was.", "In our tests the cohesive energies of 22 transition metals missed by 0.4 eV per atom on average, and a compound carries its elements' errors in proportion.", "The states at the Fermi level are averaged over about 0.1 eV.", "A label such as P1 counts that element's sites, in the structure's order.", "The formation energy is relative to bcc Ba, hcp Hf, fcc Cu and black P (measured enthalpies usually start from red P or else from white P, which lies higher).", "Our list of phases has no other structure of this formula, so none was compared."], "values": {"formation_energy_eV_per_atom": -1.065, "energy_above_hull_meV_per_atom": 52, "cohesive_energy_eV_per_atom": 5.09, "band_gap_eV": 0.0, "states_at_fermi_level_per_eV_per_atom": 0.31, "unenhanced_sommerfeld_coefficient_mJ_per_K2_per_mol_of_atoms": 0.73, "density_g_per_cm3": 6.79, "volume_Å3_per_atom": 20.85, "magnetic_order": "none", "formation_energy_with_spin_orbit_eV_per_atom": -1.063, "band_gap_with_spin_orbit_eV": 0.0, "states_at_fermi_level_with_spin_orbit_per_eV_per_atom": 0.31, "dimensions_of_bonding": 3, "is_polar": false, "nearest_neighbours_Å": {"Cu–P": 2.26, "Hf–P": 2.62, "Ba–P": 3.09}, "neighbours": {"Ba": "8 P (2 at 3.09, 4 at 3.21 and 2 at 3.60 Å) and 3 Cu (2 at 3.56 and 1 at 3.62 Å) [1 more P at 4.20 Å]", "Hf": "6 P (1 at 2.62, 3 at 2.63 and 2 at 2.69 Å) and 2 Cu at 3.18 Å [HfP₆ octahedron, angles 80 to 97°]", "Cu": "4 P (2 at 2.26 and 2 at 2.28 Å) and 4 Hf at 3.18 Å [CuP₄ tetrahedron, angles 107 to 116°]", "P1": "4 Hf at 2.69 Å and 2 Ba at 3.60 Å", "P2": "2 Cu at 2.26 Å (116° apart), 2 Hf at 2.62 Å and 2 Ba at 3.09 Å", "P3": "1 Cu at 2.28 Å, 3 Hf at 2.63 Å and 2 Ba at 3.21 Å"}, "shortest_distances_of_other_pairs_Å": {"Hf–Hf": 3.78, "Ba–Ba": 3.84, "Cu–Cu": 3.84}, "lowest_mixture_of_other_formulas": [{"formula": "HfP", "space_group": "P6_3/mmc", "share_of_atoms": 0.5, "formation_energy_eV_per_atom": -1.437, "structure_is_from": "the Materials Project"}, {"formula": "Ba2Cu3P4", "space_group": "Ibam", "share_of_atoms": 0.375, "formation_energy_eV_per_atom": -0.73, "structure_is_from": "the Materials Project"}, {"formula": "BaP2", "space_group": "P2_1/c", "share_of_atoms": 0.125, "formation_energy_eV_per_atom": -1.002, "structure_is_from": "the Materials Project"}], "energy_above_that_mixture_meV_per_atom": 52}, "structure": {"cell": {"a": 3.836, "b": 13.237, "c": 13.137}, "sites": [["Ba", "4c", 0, 0.1115, 0.25], ["Hf", "8f", 0, 0.3702, 0.0596], ["Cu", "4c", 0, 0.8378, 0.25], ["P", "4a", 0, 0, 0], ["P", "4c", 0, 0.4284, 0.25], ["P", "8f", 0, 0.2577, 0.6055]], "relaxed_in": "r²SCAN", "before_relaxation": {"source": "a calculated one from the Alexandria database", "space_group": "Cmcm", "cell": {"a": 3.848, "b": 13.319, "c": 13.12}, "sites": [["Ba", "4c", 0, 0.1133, 0.25], ["Hf", "8f", 0, 0.3721, 0.0602], ["Cu", "4c", 0, 0.8391, 0.25], ["P", "4a", 0, 0, 0], ["P", "4c", 0, 0.4312, 0.25], ["P", "8f", 0, 0.2567, 0.604]]}}, "notes_on_the_results": {"notes": ["Through its 8 P, Ba shares faces with 2 Ba, edges with 10 Hf and 3 Cu, and corners with 2 Ba, 4 Hf and 2 Cu. Through its 6 P, Hf shares edges with 5 Ba, 5 Hf and 2 Cu, and corners with 2 Ba, 3 Hf (Hf–P–Hf 146 to 180°) and 1 Cu. Through its 4 P, Cu shares edges with 3 Ba and 4 Hf, and corners with 2 Ba, 2 Hf and 2 Cu (Cu–P–Cu 116°).", "No lower state came from starting with parallel spins."]}, "run_times": {"relaxation_and_ground_state": ["The learned potential PET-MAD, first guess at the structure, which DFT may not use (16 atoms): 15 s on 4 vCPUs (AMD EPYC).", "r²SCAN single point, 2 runs (16 atoms): 13 s (40 k-points, spin-polarised) and 19 s (96 k-points, light settings) on 4 vCPUs.", "r²SCAN single point, 3 runs (16 atoms): from 8 s (96 k-points, spin-polarised, light settings) to 10 s (324 k-points) on 16 vCPUs (AMD EPYC), summing to 27 s.", "r²SCAN relaxation (16 atoms, 180 k-points, 6 steps): 17 s on 16 vCPUs (AMD EPYC).", "r²SCAN single point with band energies (16 atoms, 180 k-points, bands at 124 k-points): 16 s on 16 vCPUs (AMD EPYC).", "r²SCAN single point with density of states (16 atoms, 96 k-points, 768-point k-mesh for the density of states): 17 s on 16 vCPUs (AMD EPYC).", "r²SCAN+SOC single point with density of states (16 atoms, 96 k-points, 768-point k-mesh for the density of states): 44 s on 16 vCPUs (AMD EPYC).", "Together these used 35 vCPU-minutes."]}}